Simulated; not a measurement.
{"property": "how strain changes a hop's barrier", "host": "bcc Ta", "formula": "Ta", "defect": "Au on a site of Ta paired with a vacancy of Ta", "symbol": "Au_Ta–v_Ta", "method": "Plane-wave PAW DFT, in a supercell of 128 sites with 4×4×4 k-points, Methfessel–Paxton smearing of 0.2 eV and the defect's own symmetry, at 0 K and without vibrations, dispersion or spin–orbit coupling. The starts are the lowest form and the highest saddle of the lowest path for long-range travel that a search with elastic bands had found in r²SCAN, without strain and with an older build. That path keeps the vacancy within 4.7 Å of the guest. PBEsol relaxed the atoms to 0.005 eV/Å without strain, and to 0.01 at each strain of the series. The saddle, to twice those forces, came from a minimum-mode search on 2×2×2 k-points that tested its curvature and order once but not its ends, and was mostly followed by relaxations across that mode and our own Newton steps along it. r²SCAN and RPBE each moved the atoms again, without strain. Each method has its own lattice and elastic constants, and its cutoff's middle is 390 eV in PBEsol, 450 eV in r²SCAN and 390 eV in RPBE. Each relaxed cell was searched for lower electronic states of that symmetry. A strained one starts from the unstrained structure and magnetic order, so another form may come lower under strain. Dipoles come from the stress less the perfect supercell's, averaged over the defect's own symmetry.", "known_error": "This kind missed its check against measurements. The main methods missed five measured migration volumes, all small and four of them in metals, by 93% of their mean size on average, and one in its sign. PBEsol came within 15% on average of ten activation volumes of diffusion in Cu, Ag, Au and Al, but those are mostly the vacancy's formation. Five interstitials' anisotropies at rest in bcc metals came within 4% on average, though four were measured only as one range. No compound or saddle's anisotropy was checked. The k-mesh suits the barrier and the migration volume, in which its error mostly cancels, but is coarse for each state's own relaxation volume and dipole. ", "definitions": "Strain and stress are positive in tension. The conventional cell's a lies along x and its b in the plane of x and y, and tensors are listed as xx, yy, zz, yz, xz and xy. The elastic dipole is minus the formation energy's slope in the strain, with the atoms' chemical potentials fixed. The relaxation volume is that energy's slope in the pressure, where 1 Å³ is 6.24 meV/GPa. It's the crystal's change of volume at a fixed number of sites. An atom's listed neighbours are only its nearest, and may leave out bonds that are over about a tenth longer. So these volumes and the series leave out the new site that a vacancy's atom may take elsewhere, which its formation volume and enthalpy would include. The barrier is the saddle's energy over the lowest form's, which needn't lie beside it, and leaves out the defect's formation. The migration dipole is the saddle's less the mean over the lowest form's orientations, and a positive migration volume means that pressure raises the barrier. Under biaxial strain the crystal is a film on the named plane with a free face, and under uniaxial stress a bar along the named direction with free sides, both by linear elasticity. Slopes are for the printed orientation under each equivalent plane or direction. The series takes at each sign the one that lowers the energy most, as if the defect could turn, and does so for the form and the saddle separately, so it gives the easiest copy of this hop, which needn't be enough for long-range travel. The barrier's slopes hold only while a strain splits the lowest form's orientations by less than kT.", "notes": [], "host_crystal": {"space_group": "Im-3m", "a_b_c_Å": {"PBEsol": [3.281, 3.281, 3.281], "r²SCAN": [3.304, 3.304, 3.304], "RPBE": [3.339, 3.339, 3.339]}, "volume_per_atom_Å3": {"PBEsol": 17.65, "r²SCAN": 18.04, "RPBE": 18.61}, "bulk_modulus_GPa": {"PBEsol": 206, "r²SCAN": 201, "RPBE": 186}, "elastic_constants_in_PBEsol_GPa": {"C11": 286, "C12": 166, "C44": 77}}, "lowest_form": {"structure_in_PBEsol": {"point_group_within_0.04_Å": "4mm", "in_words": "One Au has 8 Ta at 2.86 to 2.87 Å, and lies on a site of Ta, which in the perfect crystal has 8 neighbours at a mean 2.84 Å. A site of Ta, which in the perfect crystal has 8 neighbours at a mean 2.84 Å, is empty, with 8 Ta at 2.69 to 2.72 Å from its middle.", "nearest_atoms_Å": ["Au -1.66 0.00 0.00", "Ta 3.22 1.55 -1.55", "Ta 3.22 1.55 1.55", "Ta 3.22 -1.55 -1.55", "Ta 3.22 -1.55 1.55", "Ta 0.12 1.59 -1.59", "Ta 0.12 1.59 1.59", "Ta 0.12 -1.59 -1.59", "Ta 0.12 -1.59 1.59", "Ta -3.27 -1.67 -1.67", "Ta -3.27 -1.67 1.67", "Ta -3.27 1.67 -1.67", "Ta -3.27 1.67 1.67"]}, "Bader_charges_and_volumes_in_PBEsol": "Au -1.56 e and 22.6 Å³", "elastic_dipole_eV": {"PBEsol": [-11.4, -12.6, -12.6, 0.0, 0.0, 0.0], "r²SCAN": [-11.8, -12.8, -12.8, 0.0, 0.0, 0.0], "RPBE": [-10.6, -11.5, -11.5, 0.0, 0.0, 0.0]}, "relaxation_volume_Å3": {"PBEsol": -9.5, "r²SCAN": -9.9, "RPBE": -9.6}}, "saddle": {"structure_in_PBEsol": {"point_group_within_0.04_Å": "-3m", "in_words": "One Au lies between the sites, with 6 Ta at 2.79 Å. A site of Ta, which in the perfect crystal has 8 neighbours at a mean 2.84 Å, is empty, with 4 Ta at 2.69 to 2.71 Å and 3 Ta at 2.87 Å from its middle. A second has the same distances.", "nearest_atoms_Å": ["Au 0.00 0.00 0.00", "Ta -2.37 -2.37 -0.75", "Ta 2.37 -0.75 -2.37", "Ta 2.37 2.37 0.75", "Ta 0.75 -2.37 2.37", "Ta -0.75 2.37 -2.37", "Ta -2.37 0.75 2.37", "Ta -2.39 -2.39 2.39", "Ta 2.39 2.39 -2.39", "Ta 2.55 -0.80 0.80", "Ta -2.55 0.80 -0.80", "Ta -0.80 2.55 0.80", "Ta 0.80 0.80 2.55", "Ta 0.80 -2.55 -0.80", "Ta -0.80 -0.80 -2.55"]}, "Bader_charges_and_volumes_in_PBEsol": "Au -1.25 e and 23.7 Å³", "elastic_dipole_eV": {"PBEsol": [-9.8, -9.8, -9.8, 1.4, 1.4, -1.4], "r²SCAN": [-10.1, -10.1, -10.1, 1.1, 1.1, -1.1], "RPBE": [-8.8, -8.8, -8.8, 1.2, 1.2, -1.2]}, "relaxation_volume_Å3": {"PBEsol": -7.6, "r²SCAN": -8.0, "RPBE": -7.6}}, "hop": {"largest_moves_between_its_ends": "Au by (1.6, 1.6, -1.6) Å", "barrier_eV": {"PBEsol": 1.29, "r²SCAN": 1.42, "RPBE": 1.17}, "migration_dipole_eV": {"PBEsol": [2.4, 2.4, 2.4, 1.4, 1.4, -1.4], "r²SCAN": [2.4, 2.4, 2.4, 1.1, 1.1, -1.1], "RPBE": [2.4, 2.4, 2.4, 1.2, 1.2, -1.2]}, "migration_volume_Å3": {"PBEsol": 1.9, "r²SCAN": 1.9, "RPBE": 2.1}, "slopes_of_the_barrier": {"meV_per_%_of_biaxial_strain": {"(1 1 0), (1 0 -1), (0 1 -1)": {"PBEsol": -52, "r²SCAN": -46, "RPBE": -48}, "(1 -1 0), (1 0 1), (0 1 1)": {"PBEsol": 6, "r²SCAN": 0, "RPBE": 0}}, "meV_per_%_of_strain_under_uniaxial_stress": {"[1 0 0], [0 1 0], [0 0 1]": {"PBEsol": -6, "r²SCAN": -6, "RPBE": -6}}}, "classical_rates_with_an_assumed_prefactor_of_1e13_per_s": {"at_400_°C": {"log10_of_hops_per_s": {"PBEsol": 3.3, "r²SCAN": 2.4, "RPBE": 4.3}, "factor_at_1_GPa_of_pressure": {"PBEsol": 0.82, "r²SCAN": 0.81, "RPBE": 0.8}, "range_of_the_methods_in_decades": 1.9}}}, "agreement_of_the_methods": "Each of the defect's volumes and slopes has 3 methods. Of the 4 that aren't close to zero, they agree on every sign, and their range is a median 8% of the largest size.", "series_in_PBEsol": {"hydrostatic_pressure": {"volume_change_%": [-1.5, 0.0, 1.5], "pressure_GPa": [3.18, 0.0, -3.0], "lowest_form": {"mean_distance_from_Au_to_its_8_nearest_Ta_Å": [2.847, 2.864, 2.881], "mean_distance_from_an_empty_site_of_Ta_to_its_neighbours_Å": [2.688, 2.707, 2.727]}, "saddle": {"mean_distance_from_Au_to_its_6_nearest_Ta_Å": [2.774, 2.79, 2.807], "mean_distance_from_an_empty_site_of_Ta_to_its_neighbours_less_any_that_has_left_its_site_Å": [2.755, 2.772, 2.791]}, "barrier_eV": [1.326, 1.29, 1.254]}, "biaxial_strain_on_(1 1 0)_unless_another_is_named": {"strain_%": [-2.0, -1.0, 0.0, 1.0, 2.0], "stress_GPa": [-6.45, -3.11, 0.0, 2.81, 5.25], "volume_change_per_unit_strain": 0.96, "lowest_form": {"plane": ["(1 1 0)", "(1 1 0)", null, "(0 1 -1)", "(0 1 -1)"], "mean_distance_from_Au_to_its_8_nearest_Ta_Å": [2.841, 2.853, 2.864, 2.875, 2.885], "mean_distance_from_an_empty_site_of_Ta_to_its_neighbours_Å": [2.679, 2.694, 2.707, 2.719, 2.73]}, "saddle": {"plane": ["(1 -1 0)", "(1 -1 0)", null, "(1 1 0)", "(1 1 0)"], "mean_distance_from_Au_to_its_6_nearest_Ta_Å": [2.784, 2.787, 2.79, 2.808, 2.824], "mean_distance_from_an_empty_site_of_Ta_to_its_neighbours_less_any_that_has_left_its_site_Å": [2.754, 2.764, 2.772, 2.79, 2.806]}, "barrier_eV": [1.256, 1.282, 1.29, 1.233, 1.152]}, "uniaxial_stress_along_[1 0 0]_unless_another_is_named": {"strain_%": [-1.0, 0.0, 1.0], "stress_GPa": [-1.66, 0.0, 1.61], "volume_change_per_unit_strain": 0.26, "lowest_form": {"direction": ["[0 1 0]", null, "[1 0 0]"], "mean_distance_from_Au_to_its_8_nearest_Ta_Å": [2.861, 2.864, 2.867], "mean_distance_from_an_empty_site_of_Ta_to_its_neighbours_Å": [2.704, 2.707, 2.71]}, "saddle": {"mean_distance_from_Au_to_its_6_nearest_Ta_Å": [2.787, 2.79, 2.793], "mean_distance_from_an_empty_site_of_Ta_to_its_neighbours_less_any_that_has_left_its_site_Å": [2.769, 2.772, 2.776]}, "barrier_eV": [1.302, 1.29, 1.294]}}, "run_times": ["PBEsol relaxation and search for lower states of the perfect supercell, in the DFT code (128 atoms): 106 s on 32 vCPUs (AMD EPYC).", "PBEsol relaxation and search for lower states, in the DFT code (127 atoms): 523 s on 32 vCPUs (AMD EPYC).", "PBEsol relaxations and searches for lower states under strain of the perfect supercell, in the DFT code, 6 runs (128 atoms): 295 to 1,106 s each on 32 vCPUs (AMD EPYC, Intel Xeon).", "PBEsol relaxations and searches for lower states under strain, in the DFT code, 3 runs (127 atoms): 1,001 to 3,033 s each on 32 vCPUs (AMD EPYC, Intel Xeon).", "PBEsol saddle search, in the DFT code (127 atoms): 2,121 s on 32 vCPUs (Intel Xeon).", "PBEsol saddle search and search for lower states, in the DFT code (127 atoms): 688 s on 32 vCPUs (Intel Xeon).", "PBEsol saddle searches and searches for lower states under strain, in the DFT code, 3 runs (127 atoms): 1,729 to 2,933 s each on 32 vCPUs (Intel Xeon).", "r²SCAN relaxation and search for lower states of the perfect supercell, in the DFT code (128 atoms): 153 s on 32 vCPUs (AMD EPYC).", "r²SCAN relaxation and search for lower states, in the DFT code (127 atoms): 1,116 s on 32 vCPUs (Intel Xeon).", "r²SCAN saddle search and search for lower states, in the DFT code (127 atoms): 1,595 s on 32 vCPUs (AMD EPYC).", "RPBE relaxation and search for lower states of the perfect supercell, in the DFT code (128 atoms): 99 s on 32 vCPUs (AMD EPYC).", "RPBE relaxation and search for lower states, in the DFT code (127 atoms): 905 s on 32 vCPUs (Intel Xeon).", "RPBE saddle search and search for lower states, in the DFT code (127 atoms): 823 s on 32 vCPUs (Intel Xeon)."]}